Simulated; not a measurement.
{"formula": "Ti5MoIr6", "space_group": "Immm", "property": "Mössbauer parameters", "of": {"nucleus": "193Ir"}, "method": {"name": "r²SCAN", "program": "dft", "known_error": "These runs use's own PAW data, which differ from the ground state's."}, "notes": ["Spin–orbit coupling is left out, which can move the gradients at and beside Ir. In our tests it moved some heavy elements' by next to nothing, and Bi's in Bi₂Se₃ by over half.", "Where the asymmetry is near 1, the signs and Vzz's axis say little."], "values": {"sites": {"Ir1": {"isomer_shift_mm_per_s": 1.18, "quadrupole_splitting_mm_per_s": 0.85, "Vzz_1e21_V_per_m2": 4.87, "asymmetry": 0.92, "Vzz_axis": "along c"}, "Ir2": {"isomer_shift_mm_per_s": 1.22, "quadrupole_splitting_mm_per_s": 1.92, "Vzz_1e21_V_per_m2": 11.9, "asymmetry": 0.51, "Vzz_axis": "at 23° to its shortest bond (to Ti)"}}, "mean_isomer_shift_mm_per_s": 1.21}, "structure": {"cell": {"a": 4.155, "b": 7.042, "c": 12.147}, "sites": [["Ti", "2a", 0, 0, 0], ["Ti", "4i", 0, 0, 0.3604], ["Ti", "4j", 0.5, 0, 0.1861], ["Mo", "2d", 0.5, 0, 0.5], ["Ir", "4h", 0, 0.2859, 0.5], ["Ir", "8l", 0, 0.2288, 0.1673]], "relaxed_in": "r²SCAN", "starting_structure": "a guess, made by putting other elements into another crystal's structure, and relaxing or resizing it with learned potentials"}, "ground_state": {"method": "r²SCAN", "program": "dft", "energy_above_hull_meV_per_atom": 0, "magnetic_order": "none"}, "notes_on_the_results": {"notes": ["The parameters are for atoms at rest. Velocities are for the γ ray of 73 keV. The splitting has the sign of eQVzz, for the ground level's tabulated quadrupole moment Q of +751 mb (Stone, IAEA, INDC(NDS)-0833, 2021). A site's number counts its element's sites in the structure's order.", "By Löwdin's projections in the DFT code, Ir1's d orbitals hold 7.95 electrons, and dxy + dx²−y² − (dxz + dyz)/2 − dz² is −0.01, with z along the axis of Vzz; Ir2's d orbitals hold 7.98 electrons, and dxy + dx²−y² − (dxz + dyz)/2 − dz² is −0.01, with z along the axis of Vzz. These counts move charge from anions to cations, so they compare only between sites with like neighbours, and to about 0.03 electron. A positive imbalance makes Vzz more positive, but uneven p orbitals, which aren't counted, often outweigh it.", "The isomer shift is against Ir metal, from the density at the nucleus by a straight line that is fitted to the measured shifts of 7 sites. So few sites make the known error itself unsure, and five of them are complex ions, which we calculated in salts of our own choice."]}, "run_times": {"this_property": ["r²SCAN single point with electric field gradients (12 atoms, 1,080 k-points): 2.7 min on 4 vCPUs (Intel Xeon).", "r²SCAN single point with electric field gradients on a coarser k-mesh as a check (12 atoms, 480 k-points): 35 s on 4 vCPUs (Intel Xeon).", "r²SCAN single point (12 atoms, 480 k-points): 57 s on 4 vCPUs (AMD EPYC).", "Together these used 17 vCPU-minutes."]}}